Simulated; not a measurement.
{"material": "amorphous Hf₄₂Al₂₂La₁₉Zr₁₇ oxide", "nominal_atomic_percent": {"Al": 7.87, "Hf": 15.03, "La": 6.8, "O": 64.22, "Zr": 6.08}, "how_its_cells_were_made": "The learned potential PET-MAD-S 1.6 cooled 6 melts of about 100 atoms (starting temperature 4100 to 4500 K) at 90 to 99 K/ps, with its pressure corrected to DFT's, to 45% of their starting temperature, and then to 300 K in a few ps. VASP, in r²SCAN+rVV10 without spin, then relaxed each glass's atoms and volume at 0 K. Springs kept the hot anions from pairing. So fast a quench leaves more disorder than a real glass has, and the composition may really crystallise or unmix.", "cell": "Number 5 of 6. One cell's values scatter about the glass's.", "atoms_in_the_cell": {"Al": 8, "Hf": 15, "La": 6, "O": 63, "Zr": 6}, "structure": {"method": "A learned potential's quench, last relaxed in r²SCAN+rVV10 by our DFT code.", "cubic_cell_side_angstrom": 10.75, "positions_angstrom": {"Al": [[0.32, 6.25, 2.37], [9.54, 7.63, 4.46], [9.37, 8.87, 1.97], [6.47, 8.97, 0.66], [9.33, 9.88, 10.02], [10.42, 1.29, 1.72], [2.39, 2.76, 8.9], [2.95, 9.25, 3.11]], "Hf": [[0.74, 9.98, 4.94], [9.24, 2.13, 9.1], [6.59, 6.69, 3.17], [5.4, 3.72, 1.59], [8.45, 1.35, 5.12], [3.8, 5.45, 9.12], [1.54, 4.12, 0.97], [7.7, 1.2, 1.1], [7.21, 10.44, 7.67], [1.44, 7.88, 10.75], [6.18, 3.18, 8.52], [3.81, 0.93, 6.62], [6.15, 10.23, 3.97], [10.16, 8.07, 7.46], [3.82, 6.56, 1.58]], "La": [[1.89, 6.36, 5.7], [8.49, 4.97, 6.49], [3.12, 1.54, 3.26], [0.8, 2.73, 5.94], [8.78, 3.99, 2.83], [7.69, 6.22, 10.15]], "O": [[5.28, 10.13, 10.59], [2.55, 1.22, 9.91], [3.38, 9.99, 7.74], [4.12, 3.15, 9.1], [2.93, 8.48, 4.74], [9.17, 3.25, 5.09], [2.02, 5.66, 2.4], [9.88, 9.26, 3.69], [10.34, 6.09, 3.91], [8.13, 1.57, 7.36], [6.27, 3.8, 6.63], [0.56, 9.79, 7.1], [8.68, 9.25, 8.36], [8.31, 8.63, 0.42], [2.01, 1.63, 7.61], [10.37, 3.23, 7.92], [5.55, 7.8, 1.76], [3.94, 7.12, 7.8], [7.0, 10.22, 2.0], [7.67, 10.24, 5.73], [0.01, 7.73, 1.48], [1.06, 2.4, 2.04], [9.84, 10.46, 1.08], [3.71, 2.82, 5.69], [5.47, 1.14, 8.11], [5.81, 8.97, 7.56], [2.39, 4.49, 7.95], [6.64, 1.34, 4.28], [8.01, 3.83, 9.04], [9.37, 2.27, 0.5], [1.12, 7.0, 7.87], [2.59, 9.35, 10.04], [0.29, 8.03, 5.49], [10.37, 0.82, 5.3], [4.75, 3.18, 3.37], [1.58, 10.35, 3.06], [9.45, 6.25, 8.52], [6.14, 7.87, 9.97], [3.6, 7.1, 10.35], [0.23, 5.01, 6.39], [1.11, 3.44, 9.93], [7.03, 5.29, 1.48], [6.24, 2.35, 10.57], [6.0, 8.15, 4.54], [4.36, 10.3, 2.96], [4.86, 10.35, 5.55], [7.94, 0.42, 9.87], [2.64, 8.15, 1.8], [4.87, 5.51, 2.89], [8.37, 7.53, 2.94], [5.74, 5.14, 9.09], [4.33, 6.05, 5.49], [2.28, 0.6, 5.31], [10.47, 0.57, 9.33], [4.04, 2.18, 1.18], [0.07, 8.82, 9.62], [7.01, 2.72, 2.13], [7.07, 5.12, 4.39], [8.76, 7.28, 6.04], [1.35, 5.9, 10.33], [3.69, 4.75, 0.51], [10.48, 4.87, 1.42], [9.12, 1.48, 2.94]], "Zr": [[4.5, 1.2, 10.27], [0.45, 5.12, 8.54], [1.5, 10.49, 8.74], [4.62, 8.22, 6.03], [5.12, 4.28, 5.02], [4.43, 8.66, 9.16]]}}, "density": {"method": "The volume that VASP's r²SCAN+rVV10 gave after the learned potential's quench.", "known_error": "It was 4% from the measured density (root mean square) in 45 oxide glasses and dense films.", "g_per_cm3": 7.06}, "thermal_conductivity": {"method": "Calculated by the harmonic theory of Allen and Feldman, in r²SCAN+rVV10 without spin, by our plane-wave PAW DFT code. That relaxed the cell's atoms again at its volume, to 0.003 eV/Å, and found its force constants by perturbation theory, at 500 eV and Γ. They were interpolated to 4×4×4 wavevectors, with the long-ranged forces of the Born charges. A mode's diffusivity sums its couplings to the others by the heat flux, and we gave that sum's delta function a Gaussian's standard deviation of 1.2 meV, which is four spacings of the lower half of the modes. The modes have Bose–Einstein statistics, and the structure is frozen at every temperature. Anharmonicity, the long free paths of sound waves, any electrons' heat and a film's interfaces are left out.", "known_error": "It usually reads low, and it failed its check on films. For about 55 bulk oxide glasses at room temperature, it gave a median 0.8 of the measured value, and 0.65 to 1.1 for eight in ten. About a quarter of those were measured as diffusivities, which we multiplied by our own heat capacities. For 19 oxide and nitride films the median was 0.8 too, but that range was 0.5 to 1.6, and it predicted the changes between one laboratory's films no better than assuming none. In–Zn and In–Ga–Zn oxides read 0.45 to 0.75, and no oxide of Hf or Zr could be checked. Other temperatures are nearly unchecked, and the cold values can be much lower still, as Si₃N₄'s was at 100 K.", "cautions": ["Some of these results are doubtful; see the notes after them."], "at_300_k_w_per_m_k": 0.817, "along_x_y_and_z_at_300_k_w_per_m_k": [0.829, 0.822, 0.8], "by_temperature_w_per_m_k": {"100 K": 0.381, "150 K": 0.54, "200 K": 0.663, "250 K": 0.752, "300 K": 0.817, "400 K": 0.898, "500 K": 0.943, "600 K": 0.97}, "notes_on_the_results": {"cautions": ["In this cell, some interpolated modes away from Γ are imaginary, and are left out."]}}, "dielectric_response": {"method": "Perturbation theory in r²SCAN+rVV10 by our DFT code, on a shifted 2×2×2 mesh, with the ions' part from the harmonic modes at Γ. One soft mode can dominate that part in a cell.", "known_error": "These weren't themselves checked against measurements. In 356 oxide cells both constants were a median 2% above those of a method in VASP, whose static constant erred by about 25% against measured oxides. That one was 1.6 to 1.8 times too high for five of nine films with much La or Zr, and only 0.4 to 0.6 of the four highest measured constants, those of Nb₂O₅, SrTa₂O₆, LaLuO₃ and a bismuth borate.", "electronic_dielectric_constant": 4.13, "static_dielectric_constant": 19.8, "mean_born_charges_e": {"Al": 2.97, "Hf": 4.88, "La": 4.18, "O": -2.41, "Zr": 5.0}}, "run_times": ["r²SCAN+rVV10 relaxation, perturbation theory with a field and Allen–Feldman sums in our DFT code (98 atoms): 1,098 s on 16 vCPUs (AMD EPYC)."]}